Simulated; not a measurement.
{"formula": "Ba2AuZn3In4", "space_group": "P-4m2", "property": "plasma frequency and Fermi velocity", "method": {"name": "r²SCAN", "program": "The DFT code and BoltzTraP2 26.3.1", "known_error": "In our tests on 28 metals, its plasma frequencies missed the measured ones by 13% in the median and were mostly too high, most of all in the magnets Fe and FeSn, at 1.7 and 2.6 times the measured."}, "notes": ["BoltzTraP2 interpolated the bands from 1350 irreducible k-points. The sums over the Fermi surface are at 300 K, without spin–orbit coupling. The plasma frequency is Drude's, unscreened. All electrons are taken to have one mean free path λ, which isn't calculated. Correlations that make electrons heavier are left out."], "values": {"plasma_frequency_eV": 4.74, "rms_fermi_velocity_1e5_m_per_s": 6.86, "resistivity_times_mean_free_path_1e-16_ohm_m2": 15.8, "lowest_plasma_frequency_eV": 3.78, "highest_plasma_frequency_eV": 5.16, "resistivity_times_mean_free_path_along_best_axis_1e-16_ohm_m2": 13.2, "resistivity_times_mean_free_path_along_worst_axis_1e-16_ohm_m2": 26.0}, "structure": {"cell": {"a": 4.767, "c": 11.345}, "sites": [["Ba", "2g", 0, 0.5, 0.2431], ["Au", "1a", 0, 0, 0], ["Zn", "1b", 0.5, 0.5, 0], ["Zn", "2g", 0, 0.5, 0.6341], ["In", "1c", 0.5, 0.5, 0.5], ["In", "1d", 0, 0, 0.5], ["In", "2g", 0, 0.5, 0.8756]], "relaxed_in": "r²SCAN", "starting_structure": "a calculated one from the Alexandria database"}, "ground_state": {"method": "r²SCAN", "program": "dft", "energy_above_hull_meV_per_atom": 62, "magnetic_order": "none"}, "notes_on_the_results": {"notes": ["The plasma frequency is 5.16 eV in the ab plane and 3.78 along c, with a root mean square of 4.74. On their own k-mesh, these sums have 0.47 states per eV and atom at the Fermi level.", "The resistivity times λ is 13.2 × 10⁻¹⁶ Ω m² in the ab plane and 26.0 along c, with a harmonic mean of 15.8."]}, "run_times": {"this_property": ["r²SCAN single point with band energies (10 atoms, 192 k-points, bands at 40 k-points): 26 s on 4 vCPUs (AMD EPYC).", "r²SCAN single point with band energies, 8 runs (10 atoms, 192 k-points): from 17 s (bands at 216 k-points) to 87 s (bands at 1,350 k-points) on 16 vCPUs (AMD EPYC), summing to 4.5 min.", "BoltzTraP2, band interpolation and Boltzmann transport, 5 runs (10 atoms, 6 bands): from 6 s (40 irreducible k-points) to 21 s (1,350 irreducible k-points) on 4 vCPUs (AMD EPYC), summing to 53 s.", "Together these used 78 vCPU-minutes."]}}